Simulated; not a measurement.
{"formula": "Cs2VOF5", "space_group": "I4mm", "property": "refractive index and optical absorption", "method": {"name": "r²SCAN by independent particles, moved to HSE06's gap, without excitons, local fields, phonons or spin–orbit coupling", "program": "dft", "known_error": "In our tests on 54 crystals with direct gaps over 1.2 eV, it missed the refractive index measured below the gap by 3% on average, while Abbe numbers were about a quarter too high, and absorption near the edge was often only half the measured."}, "notes": ["The onsets share the error of HSE06's gap. In our tests on 35 oxides of early transition metals to which it gave over 4 eV, HSE06's gap was always wider than the measured one, mostly an edge of absorption, by 1.0 eV on average.", "Coordinates of k are in the reciprocal axes of the conventional cell.", "The remaining notes are on the crystal's structure and ground state.", "In a chromate or an alkali metal's vanadate, the gap in r²SCAN can be too wide, as four were by 15 to 23% in our tests."], "structure": {"cell": {"a": 6.277, "c": 9.212}, "sites": [["Cs", "4b", 0, 0.5, 0], ["V", "2a", 0, 0, 0.2395], ["O", "2a", 0, 0, 0.0644], ["F", "2a", 0, 0, 0.4539], ["F", "8c", 0.2062, 0.2062, 0.2588]], "relaxed_in": "r²SCAN", "starting_structure": "a calculated one from the Alexandria database"}, "values": {"refractive_index_at_long_wavelengths": 1.59, "electronic_permittivity": 2.52, "refractive_index_at_589_nm": 1.61, "refractive_index_at_589_nm_by_polarisation": {"across c": 1.57, "along c": 1.7}, "birefringence_at_long_wavelengths": 0.118, "birefringence_at_589_nm": 0.131, "abbe_number": 38, "onset_of_direct_absorption_at_1_per_μm_eV": 5.88, "onset_above_band_gap_eV": 0.93, "onset_of_direct_absorption_at_10_per_μm_eV": 5.95, "direct_absorption_at_589_nm_per_μm": 0, "efficiency_of_an_ideal_solar_cell_0.5_μm_thick_by_direct_absorption_percent": 0.0}, "ground_state": {"method": "r²SCAN", "program": "dft", "energy_above_hull_meV_per_atom": 0, "magnetic_order": "none"}, "notes_on_the_results": {"notes": ["Every transition is moved up by 1.64 eV, which makes the least direct gap 4.95 eV, as in HSE06. That is also its band gap.", "The transition across r²SCAN's least direct gap, at the zone-boundary point k = (0, 0, 1), is forbidden or nearly so: its Kane energy 2|p|²/m is under 0.01 eV. The first transition at that point whose mean Kane energy is 1 eV or more lies 1.27 eV higher.", "Direct absorption that is under 1 per μm, but can still matter in a thick piece, begins at the least direct gap of 4.95 eV.", "The polarisations' onsets lie close together: their spread, from where one reaches 1 per μm to where all do, is 0.03 eV.", "Up to 12 eV, the mean ε₂, smoothed by 0.1 eV, has 7 peaks, of which the lowest in energy and the most prominent are 8.9 at 6.3 eV, 1.6 at 7.3 eV, 4.3 at 9.1 eV and 3.3 at 9.9 eV."]}, "run_times": {"this_property": ["HSE06 single point with band energies (9 atoms, 3×3×3 k-mesh, bands at 6 k-points): 12 s on 16 vCPUs (AMD EPYC).", "r²SCAN single point with independent-particle optics (9 atoms, 5×5×5 k-mesh, 77 bands, k·p interpolation between the k-points): 22 s on 4 vCPUs (Intel Xeon).", "r²SCAN single point with independent-particle optics (9 atoms, 5×5×5 k-mesh, 1 k-point for the optics, 22 empty bands): 10 s on 4 vCPUs (Intel Xeon).", "Together these used 5.3 vCPU-minutes."]}}